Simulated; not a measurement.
{"material": "amorphous SiO₂/largely crystalline HfO₂ with an oxide layer of 75% Pb and 25% Sc", "family": "dipole layers between amorphous silica and largely crystalline hafnia", "design": {"dopant": "Sc", "codopant": "Pb", "share": 75}, "added_cations_1e14_per_cm2": {"Pb": 5.44, "Sc": 1.81}, "method": "Learned potentials made this structure. NEP89 quenched the two films, and PET-MAD relaxed them, and then, with every mass set to 25 u, melted the middle of the stack at 5000 K, held it at 3200 K for 4.5 ps, cooled it to 1400 K in 9 ps and then to 100 K, and relaxed it. r²SCAN at 500 eV (PAW, Γ point, dipole correction) then relaxed it for up to 12 steps, towards 0.12 eV/Å. Atoms tagged 0 stayed where the potentials put them, and those tagged 2 moved as one body. The undoped stacks' and crystalline oxides' values were calculated beforehand in the DFT code, with the same PAW files. A threshold shift is the vacuum step of a blank, which is the same stack with a layer of HfO₂, less this stack's.", "check_against_measurements": "This method missed its check: for six elements, differences between mean shifts were 0.32 V off, where 0.25 was allowed and predicting no change gives 0.44. That supports a large change's direction, and not its size. The other quantities are unchecked. No measured shift was compared for Pb. Measured with Sc alone, in other stacks: −0.05 V for a whole film of its oxide, with fixed charge taken out (Adachi et al., ECS Transactions 11(4), 157, 2007).", "limits": "There is no silicon channel, gate metal or fixed charge, and the layer was put at the interface by hand. The potentials have no explicit long-range electrostatics. PET-MAD's energies favour large dipoles more than r²SCAN's do, so it probably exaggerates differences between layers. The slab's free faces can set its gap. The melt's height is fixed by an assumed volume for each oxide, which the added thickness mostly repeats.", "note": "This is one small glass. Its step scatters from glass to glass by 0.6 to 1.2 V, depending on the layer, so only the mean of many is a prediction. A state's shares are as the DFT code divides it among the atoms, and another division would give other shares.", "zero_of_the_shifts": "The blank only adds HfO₂ to HfO₂, which should shift nothing, yet its vacuum step lies 0.26 ± 0.05 V from that of the stack with no layer, for an unknown cause. So the zero of these shifts is unsure by about that much, and those from the blank were mostly more negative than the measured ones.", "threshold_shift_of_all_cells_V": {"mean": -0.781, "standard_error": 0.069, "cells": 127, "mean_from_the_stack_with_no_layer": -0.507}, "r2SCAN": {"vacuum_step_hafnia_less_silica_eV": 0.299, "slab_gap_eV": 3.524, "highest_filled_state_shares": {"Si": 0.02, "O": 0.79, "Hf": 0.02, "Pb": 0.17, "Sc": 0.0}, "lowest_empty_state_shares": {"Si": 0.02, "O": 0.36, "Hf": 0.02, "Pb": 0.59, "Sc": 0.01}, "threshold_shift_V": -0.695, "largest_force_left_eV_per_angstrom": 0.08, "dopants": {"Pb": {"effective_coordination_number": 3.48, "oxygen_bond_angstrom": 2.347, "share_of_its_oxygens_on_Si": 0.56, "share_of_its_oxygens_on_Hf": 0.61}, "Sc": {"effective_coordination_number": 4.31, "oxygen_bond_angstrom": 2.019, "share_of_its_oxygens_on_Si": 0.33, "share_of_its_oxygens_on_Hf": 0.67}}, "Si_O_Si_bridges": 42, "oxygens_on_one_Si": 12, "O_O_bonds": 0}, "structure_from_the_learned_potentials": {"cell_angstrom": [10.5, 10.5, 30.0], "elements": "Si O O Si Si Si Si O O Si Si O Si O O O O O O Si O O Si O O O O Si O Si O Si O O O O O O Si O O O Si O Si O Si Si O Si O Si Si O O Si O O O O O O O Si O Si O O O O O O O O O O Hf O O O O O O Hf Hf O Hf Hf Hf Hf O Hf O O Hf Hf Hf O O O O O O Hf Hf O O O O O O O Hf O O Hf O O O O O Hf O Hf O O O O O O O Hf O Hf O Hf Hf O O O Hf O Hf Hf O O Pb O Pb Pb O O O Pb Sc O O O Pb Sc Pb", "tags": "11100111110010101000110110011010100010101011100001110010100110110111010111121121121111111211121121112122112111212211122121112212122112112111221111111111111111111", "positions_angstrom": [[0.04, 2.251, 17.033], [4.923, 5.014, 10.181], [3.114, 9.111, 12.039], [3.596, 3.694, 6.42], [5.059, 10.08, 8.24], [5.137, 5.698, 11.616], [2.348, 6.072, 12.251], [9.632, 0.887, 11.985], [8.707, 4.128, 13.058], [1.645, 8.859, 12.663], [6.963, 6.134, 8.007], [6.933, 4.547, 8.298], [0.167, 0.248, 10.94], [4.485, 0.013, 5.029], [5.192, 4.605, 12.868], [4.47, 0.942, 7.543], [1.528, 1.068, 10.566], [0.477, 1.61, 7.686], [4.698, 9.013, 7.092], [1.615, 8.083, 6.878], [4.072, 3.306, 14.819], [10.367, 5.883, 9.105], [4.222, 6.594, 6.372], [10.394, 4.006, 11.029], [7.841, 3.584, 10.621], [10.227, 4.294, 7.029], [6.672, 10.283, 8.406], [4.349, 9.902, 11.346], [2.086, 2.147, 12.839], [5.058, 1.201, 6.026], [8.766, 6.008, 11.178], [3.952, 9.093, 5.628], [9.928, 0.006, 9.499], [4.401, 7.62, 5.092], [2.312, 8.982, 5.669], [0.42, 6.954, 6.806], [1.482, 7.249, 12.909], [8.428, 6.353, 7.304], [4.405, 3.595, 9.528], [5.656, 6.439, 7.115], [0.587, 9.292, 11.54], [4.059, 3.789, 7.967], [2.685, 1.846, 11.4], [3.25, 3.106, 10.531], [7.167, 3.237, 9.198], [4.502, 2.638, 5.576], [7.608, 0.792, 7.507], [0.862, 3.185, 7.504], [8.03, 2.126, 8.378], [7.659, 7.145, 10.848], [2.572, 9.844, 18.257], [0.762, 4.84, 9.961], [9.959, 5.845, 7.545], [2.048, 3.235, 6.403], [8.217, 8.573, 11.193], [10.395, 0.1, 7.94], [7.016, 7.032, 9.345], [1.39, 3.783, 8.93], [3.802, 5.15, 5.771], [4.478, 9.679, 9.696], [4.04, 0.972, 11.53], [8.996, 0.065, 7.078], [2.523, 4.829, 13.301], [4.002, 4.697, 14.059], [0.916, 9.347, 7.679], [8.916, 4.435, 11.512], [5.71, 2.611, 9.569], [5.687, 9.536, 12.124], [6.688, 1.162, 6.191], [1.859, 5.667, 10.785], [2.917, 7.122, 7.287], [6.407, 6.637, 11.794], [5.729, 10.491, 18.498], [1.758, 3.522, 20.19], [7.652, 9.565, 16.357], [6.856, 0.207, 24.971], [6.017, 8.818, 17.379], [2.49, 7.727, 16.232], [8.786, 5.984, 23.331], [2.933, 0.92, 15.632], [4.038, 2.284, 20.786], [10.05, 3.943, 22.589], [7.004, 5.918, 19.236], [6.853, 5.304, 17.138], [2.778, 8.32, 19.709], [6.071, 7.015, 16.432], [2.688, 1.077, 19.31], [5.48, 6.656, 20.356], [0.28, 2.313, 21.605], [5.384, 5.784, 23.84], [10.296, 5.617, 19.903], [5.685, 2.277, 22.118], [10.125, 3.791, 17.467], [3.697, 9.375, 23.799], [8.236, 2.236, 19.062], [10.429, 5.89, 21.985], [7.723, 7.562, 22.625], [3.512, 10.154, 20.747], [8.746, 6.061, 17.273], [6.906, 3.353, 17.996], [6.768, 4.785, 24.814], [1.276, 0.787, 20.757], [0.488, 7.485, 23.095], [5.616, 9.826, 23.78], [2.14, 9.634, 16.196], [6.469, 8.296, 21.13], [7.53, 2.65, 22.881], [6.36, 5.968, 22.106], [3.973, 2.16, 18.117], [3.712, 7.463, 21.39], [2.108, 2.447, 22.715], [1.087, 8.338, 20.616], [2.86, 0.519, 22.543], [6.182, 7.854, 23.951], [2.078, 4.723, 16.858], [8.916, 6.964, 19.082], [4.41, 4.854, 20.313], [6.502, 0.239, 22.163], [4.742, 4.071, 22.817], [4.646, 7.702, 18.726], [3.63, 6.515, 24.343], [3.049, 4.043, 21.724], [2.294, 6.384, 18.825], [9.076, 9.806, 17.718], [8.665, 9.241, 23.242], [10.009, 0.775, 22.686], [9.603, 2.944, 20.146], [9.021, 2.371, 24.92], [6.549, 2.253, 20.244], [1.957, 5.61, 22.308], [4.577, 1.261, 23.367], [1.125, 4.663, 18.684], [9.164, 7.534, 21.157], [8.298, 0.9, 23.801], [1.377, 9.616, 14.069], [10.387, 9.228, 21.972], [8.422, 4.027, 24.016], [10.126, 8.254, 18.293], [7.579, 8.553, 18.767], [7.505, 4.428, 15.443], [2.58, 7.643, 23.098], [1.575, 9.574, 22.847], [5.138, 3.383, 19.078], [3.405, 6.168, 17.033], [0.205, 10.038, 16.425], [4.887, 4.871, 17.671], [7.464, 0.08, 11.043], [4.668, 9.434, 15.958], [9.79, 0.213, 14.353], [9.744, 5.099, 15.461], [3.87, 6.61, 12.026], [8.531, 0.284, 19.581], [9.141, 1.445, 17.347], [5.079, 1.245, 16.272], [6.707, 10.05, 20.146], [4.174, 5.971, 14.992], [0.286, 2.284, 15.416], [1.245, 1.845, 18.008], [6.986, 3.079, 13.834], [2.229, 2.471, 14.717], [5.391, 7.975, 14.284]]}, "structure_after_r2SCAN": {"cell_angstrom": [10.5, 10.5, 30.0], "elements": "Si O O Si Si Si Si O O Si Si O Si O O O O O O Si O O Si O O O O Si O Si O Si O O O O O O Si O O O Si O Si O Si Si O Si O Si Si O O Si O O O O O O O Si O Si O O O O O O O O O O Hf O O O O O O Hf Hf O Hf Hf Hf Hf O Hf O O Hf Hf Hf O O O O O O Hf Hf O O O O O O O Hf O O Hf O O O O O Hf O Hf O O O O O O O Hf O Hf O Hf Hf O O O Hf O Hf Hf O O Pb O Pb Pb O O O Pb Sc O O O Pb Sc Pb", "tags": "11100111110010101000110110011010100010101011100001110010100110110111010111121121121111111211121121112122112111212211122121112212122112112111221111111111111111111", "positions_angstrom": [[-0.089, 2.244, 17.016], [4.956, 5.007, 10.185], [3.185, 9.151, 12.134], [3.596, 3.694, 6.42], [5.059, 10.08, 8.24], [5.137, 5.704, 11.621], [2.343, 6.089, 12.217], [9.697, 0.856, 11.974], [8.683, 4.072, 13.061], [1.675, 8.878, 12.658], [6.963, 6.134, 8.007], [6.933, 4.547, 8.298], [0.232, 0.246, 10.919], [4.485, 0.013, 5.029], [5.165, 4.629, 12.888], [4.47, 0.942, 7.543], [1.576, 1.083, 10.535], [0.477, 1.61, 7.686], [4.698, 9.013, 7.092], [1.615, 8.083, 6.878], [4.003, 3.31, 14.818], [10.343, 5.868, 9.106], [4.222, 6.594, 6.372], [10.393, 3.998, 11.039], [7.844, 3.55, 10.616], [10.227, 4.294, 7.029], [6.672, 10.283, 8.406], [4.387, 9.933, 11.357], [2.08, 2.142, 12.84], [5.058, 1.201, 6.026], [8.743, 5.968, 11.178], [3.952, 9.093, 5.628], [9.952, 0.011, 9.496], [4.401, 7.62, 5.092], [2.312, 8.982, 5.669], [0.42, 6.954, 6.806], [1.504, 7.271, 12.892], [8.428, 6.353, 7.304], [4.412, 3.6, 9.532], [5.656, 6.439, 7.115], [0.694, 9.284, 11.456], [4.059, 3.789, 7.967], [2.705, 1.861, 11.409], [3.257, 3.13, 10.542], [7.161, 3.234, 9.196], [4.502, 2.638, 5.576], [7.608, 0.792, 7.507], [0.862, 3.185, 7.504], [8.03, 2.126, 8.378], [7.663, 7.129, 10.852], [2.403, 9.818, 18.244], [0.746, 4.832, 9.962], [9.959, 5.845, 7.545], [2.048, 3.235, 6.403], [8.257, 8.544, 11.187], [10.395, 0.1, 7.94], [7.014, 7.027, 9.347], [1.39, 3.783, 8.93], [3.802, 5.15, 5.771], [4.463, 9.695, 9.696], [4.072, 1.004, 11.538], [8.996, 0.065, 7.078], [2.501, 4.833, 13.247], [3.949, 4.697, 14.05], [0.916, 9.347, 7.679], [8.904, 4.399, 11.522], [5.705, 2.601, 9.55], [5.75, 9.573, 12.086], [6.688, 1.162, 6.191], [1.838, 5.69, 10.756], [2.917, 7.122, 7.287], [6.406, 6.642, 11.8], [5.481, 10.465, 18.513], [1.626, 3.524, 20.194], [7.442, 9.605, 16.351], [6.732, 0.203, 24.95], [5.825, 8.806, 17.381], [2.311, 7.692, 16.231], [8.662, 5.979, 23.31], [2.785, 0.936, 15.659], [3.913, 2.269, 20.769], [9.926, 3.939, 22.568], [6.876, 5.919, 19.218], [6.746, 5.324, 17.133], [2.633, 8.288, 19.684], [6.001, 7.032, 16.383], [2.587, 1.051, 19.292], [5.343, 6.642, 20.352], [0.156, 2.309, 21.595], [5.259, 5.779, 23.819], [10.142, 5.608, 19.885], [5.556, 2.287, 22.102], [9.955, 3.776, 17.448], [3.572, 9.37, 23.778], [8.096, 2.257, 19.022], [10.304, 5.887, 21.971], [7.598, 7.557, 22.604], [3.388, 10.126, 20.722], [8.645, 6.093, 17.27], [6.76, 3.352, 17.932], [6.644, 4.78, 24.794], [1.182, 0.8, 20.74], [0.364, 7.48, 23.074], [5.492, 9.822, 23.759], [2.016, 9.605, 16.183], [6.335, 8.287, 21.113], [7.406, 2.646, 22.86], [6.232, 5.959, 22.079], [3.826, 2.187, 18.09], [3.592, 7.448, 21.366], [1.984, 2.442, 22.694], [0.975, 8.287, 20.637], [2.736, 0.514, 22.522], [6.057, 7.85, 23.93], [1.908, 4.667, 16.828], [8.777, 6.989, 19.085], [4.27, 4.848, 20.297], [6.377, 0.235, 22.142], [4.618, 4.066, 22.796], [4.485, 7.655, 18.693], [3.505, 6.51, 24.322], [2.917, 4.039, 21.718], [2.132, 6.334, 18.805], [8.893, 9.818, 17.684], [8.54, 9.236, 23.221], [9.884, 0.771, 22.665], [9.489, 2.91, 20.106], [8.896, 2.366, 24.899], [6.427, 2.304, 20.222], [1.832, 5.605, 22.287], [4.452, 1.256, 23.346], [0.956, 4.626, 18.69], [9.035, 7.544, 21.144], [8.174, 0.895, 23.78], [1.318, 9.624, 14.047], [10.262, 9.218, 21.98], [8.298, 4.022, 23.995], [9.971, 8.313, 18.34], [7.406, 8.561, 18.743], [7.436, 4.477, 15.426], [2.455, 7.638, 23.077], [1.45, 9.569, 22.826], [5.001, 3.398, 19.049], [3.222, 6.119, 17.017], [0.052, 9.994, 16.382], [4.763, 4.899, 17.648], [7.536, 0.07, 11.031], [4.453, 9.401, 15.957], [9.713, 0.213, 14.346], [9.67, 5.146, 15.484], [3.861, 6.621, 11.974], [8.329, 0.309, 19.518], [9.007, 1.439, 17.305], [4.939, 1.236, 16.26], [6.532, 10.044, 20.136], [4.065, 5.974, 14.992], [0.182, 2.264, 15.401], [1.1, 1.851, 18.014], [6.945, 3.075, 13.879], [2.137, 2.497, 14.735], [5.266, 7.979, 14.306]]}, "run_times": ["melt and quench of 2 cells with the learned potential PET-MAD, 64 runs (161 atoms): 2,574 to 8,389 s each on 4 vCPUs (AMD EPYC, Intel Xeon).", "r²SCAN relaxation, 128 runs (161 atoms): 114 to 1,259 s each on 16 vCPUs (AMD EPYC, Intel Xeon).", "HSE06 single point, 4 runs (161 atoms): 429 to 962 s each on 16 vCPUs (AMD EPYC, Intel Xeon)."]}